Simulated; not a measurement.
{"formula": "PbTe", "space_group": "Fm-3m", "property": "sound speeds, the Debye temperature, and rough estimates of the thermal conductivity", "method": {"name": "Christoffel's equation for sound, starting from the crystal as relaxed in r²SCAN+rVV10", "program": "dft", "run_in": "r²SCAN+rVV10", "by_quantity": ["Debye temperature, longitudinal speed of sound, transverse speed of sound: r²SCAN+rVV10, from the elastic constants"], "in_general": "The elastic constants, from strained cells in the ground state's own method, give the speeds and the Debye temperature. Cahill's model gives the conductivity of a glass, and Slack's formula a rough one for the crystal, with no scattering calculated and the anharmonicity guessed from Poisson's ratio. In our test on 51 measured crystals, with r²SCAN's elastic constants, Slack's was typically off by a factor of 2.6, either way. The ground state's own program gives the stresses. Our own scripts fit the elastic constants to them, and apply the published formulas."}, "values": {"longitudinal_sound_speed_of_a_polycrystal_in_km/s": 3.16, "shear_sound_speed_of_a_polycrystal_in_km/s": 1.84, "Debye_mean_of_the_sound_speeds_in_km/s": 1.94, "highest_sound_speed_in_any_direction_in_km/s": 3.92, "lowest_sound_speed_in_any_direction_in_km/s": 1.37, "acoustic_impedance_of_a_polycrystal_in_MRayl": 25.7, "Debye_temperature_from_the_elastic_constants_in_K": 178, "least_lattice_thermal_conductivity_at_300_K_by_Cahill's_model_in_W/(m_K)": 0.35, "lattice_thermal_conductivity_at_300_K_by_Slack's_formula_in_W/(m_K)": 9.4}, "structure": {"cell": {"a": 6.492}, "sites": [["Pb", "4a", 0, 0, 0], ["Te", "4b", 0.5, 0.5, 0.5]], "relaxed_in": "r²SCAN+rVV10", "starting_structure": "a measured one from the Crystallography Open Database"}, "notes_on_the_results": {"notes": ["Sound, from the elastic constants by the DFT code's r²SCAN+rVV10: in a polycrystal 3.16 km/s lengthwise and 1.84 in shear, from a bulk modulus of 44.7 GPa, a shear modulus of 27.5 GPa and a density of 8.13 g/cm³. Its acoustic impedance is 25.7 MRayl.", "The three waves' speeds in km/s are 3.92, 1.37 and 1.37 along a. Over all directions they range from 1.37 to 3.92.", "Debye temperature: 178 K, from a mean speed of 1.94 km/s, which is over the single crystal's directions and weights the slowest waves most.", "Cahill's model gives 0.35 W/(m K) at 300 K for the conductivity that its lattice would have as a glass, which is roughly the least that it could have.", "Slack's formula gives 9.4 W/(m K) at 300 K, for 2 atoms in the primitive cell and a Grüneisen parameter of 1.48, which is only guessed from Poisson's ratio, 0.24. No scattering of phonons was calculated."]}, "run_times": {"this_calculation": ["r²SCAN+rVV10 relaxation in a fixed cell for the elastic constants, 2 runs (2 atoms, 7×7×7 k-mesh, 1 step): 8 to 39 s each on 4 vCPUs (Intel Xeon)."]}}